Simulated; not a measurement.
{"formula": "Cs2TeO3", "space_group": "P321", "property": "spin–orbit splittings at the band edges", "method": {"name": "r²SCAN with spin–orbit coupling", "program": "dft", "known_error": "In our tests on 11 semiconductors with no atom heavier than tellurium, r²SCAN's split-off energies were typically 5% under the measured ones (in Carrier and Wei, arXiv:cond-mat/0403409), while its gaps are usually too narrow, and its spin splittings have had only one test against measurement (Sakano et al., arXiv:1205.3005)."}, "notes": ["The bands, and so the gap, were made self-consistent with spin–orbit coupling, with no atom moved.", "The remaining notes are on the crystal's structure and ground state.", "The gap in r²SCAN+rVV10 is typically 20 to 30% too narrow, by our tests."], "values": {"r²SCAN_gap_without_the_coupling_eV": 3.88, "r²SCAN_gap_with_the_coupling_eV": 3.87, "valence_top_at": "L", "conduction_bottom_at": "K", "valence_spin_splitting_meV": 0, "valence_spin_splitting_coefficient_α_eV_Å": "under 0.05", "conduction_spin_splitting_meV": 0}, "structure": {"cell": {"a": 6.721, "c": 7.867}, "sites": [["Cs", "1a", 0, 0, 0], ["Cs", "1b", 0, 0, 0.5], ["Cs", "2d", "1/3", "2/3", 0.1342], ["Te", "2d", "1/3", "2/3", 0.6573], ["O", "6g", 0.14, 0.3898, 0.7653]], "relaxed_in": "r²SCAN+rVV10", "starting_structure": "a calculated one from the Materials Project"}, "ground_state": {"method": "r²SCAN+rVV10", "program": "dft", "energy_above_hull_meV_per_atom": 0, "magnetic_order": "none"}, "notes_on_the_results": {"notes": ["Without the coupling, neither edge is a threefold level that lies clear of the other bands, so no split-off energy is given.", "Spins at the valence edge: the band's two branches lie within 1 meV of each other. Near L they have no splitting that is linear in k, or one with a coefficient under 0.05 eV Å. The fit gives about 0.019, which is too small to be resolved here.", "Spins at the conduction edge: the band's two branches lie within 1 meV of each other. The edge is a valley away from the k-points at which time reversal makes them meet, so it has no linear coefficient. Of such points the band comes nearest to the edge at A, 156 meV higher, near which its branches part by 2αk, with α of 0.24 eV Å along [0 0 1] and next to nothing across it."]}, "run_times": {"this_property": ["r²SCAN single point, 2 runs (12 atoms): 9 s (36 k-points) and 19 s (144 k-points) on 4 vCPUs (AMD EPYC).", "r²SCAN single point with band energies, 4 runs (12 atoms, 36 k-points): from 11 s (bands at 15 k-points) to 20 s (bands at 40 k-points) on 4 vCPUs (AMD EPYC), summing to 64 s.", "r²SCAN+SOC single point with band energies (12 atoms, 36 k-points, with a search for the band edges over many further k-points): 38 s on 16 vCPUs (AMD EPYC).", "Together these used 16 vCPU-minutes."]}}